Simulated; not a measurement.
{"formula": "ZnGeSb2", "space_group": "I-42d", "property": "electric field gradients and quadrupole couplings", "method": {"name": "r²SCAN+rVV10", "program": "dft", "known_error": "In our tests on 74 crystals, 83 quadrupole couplings of various elements lay typically 10% from the measured ones, and within 25% four times in five, though small ones can be far off."}, "notes": ["The gradients are for atoms at rest. Vzz is the tensor's principal value of largest size. A coupling is the size of eQVzz/h, for the isotope's tabulated quadrupole moment Q (Stone, IAEA, INDC(NDS)-0833, 2021).", "Spin–orbit coupling is left out, which can move the gradients at and beside Sb. In our tests it moved some heavy elements' by next to nothing, and Bi's in Bi₂Se₃ by over half.", "The remaining notes are on the crystal's structure and ground state.", "With spin–orbit coupling a gap in r²SCAN+rVV10 is usually too narrow, so it needn't be nearer the real one than the gap without."], "caution": "The crystal's structure or ground state is in some doubt; see the notes after the results.", "values": {"sites": {"Zn": {"Vzz_1e21_V_per_m2": 0.25, "asymmetry": 0.0, "isotope": "67Zn", "quadrupole_coupling_size_MHz": 0.75, "highest_NQR_line_MHz": 0.225}, "Ge": {"Vzz_1e21_V_per_m2": 0.41, "asymmetry": 0.0, "isotope": "73Ge", "quadrupole_coupling_size_MHz": 1.95, "highest_NQR_line_MHz": 0.324}, "Sb": {"Vzz_1e21_V_per_m2": -28.4, "asymmetry": 0.68, "Vzz_axis": "at 35° to its shortest bond (to Zn)", "isotope": "121Sb", "quadrupole_coupling_size_MHz": 373, "highest_NQR_line_MHz": 104}}}, "structure": {"cell": {"a": 6.092, "c": 12.095}, "sites": [["Zn", "4a", 0, 0, 0], ["Ge", "4b", 0, 0, 0.5], ["Sb", "8d", 0.2453, 0.25, 0.125]], "relaxed_in": "r²SCAN+rVV10", "starting_structure": "a calculated one, made by putting other elements into a structure from the Materials Project or the Crystallography Open Database and relaxing it with the learned potential PET-OMat"}, "ground_state": {"method": "r²SCAN+rVV10", "program": "dft", "energy_above_hull_meV_per_atom": 15, "magnetic_order": "none"}, "notes_on_the_results": {"notes": ["By Löwdin's projections, Sb's p orbital along the axis of Vzz holds 1.54 electrons, and the two across it 1.08 each on average. These counts move charge from anions to cations, so they compare only between sites with like neighbours, and to about 0.03 electron. They can explain a change of tens of percent in a gradient, but no smaller one.", "The remaining notes are on the crystal's structure and ground state.", "In r²SCAN+rVV10, a gap as narrow as this crystal's is often half the real one, or less."]}, "run_times": {"this_property": ["r²SCAN+rVV10 single point with electric field gradients (8 atoms, 200 k-points): 18 s on 4 vCPUs (AMD EPYC).", "r²SCAN+rVV10 single point (8 atoms, 200 k-points): 23 s on 4 vCPUs (AMD EPYC).", "Together these used 2.7 vCPU-minutes."]}}